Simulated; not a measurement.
{"formula": "SrPd2Ga2", "space_group": "P4/nmm", "property": "Bader charges", "method": {"name": "r²SCAN, with Bader's analysis of the density", "program": "our DFT code", "known_error": "In our tests on over 100 crystals, our DFT code's and VASP's mean charges of an element differed by 0.01 e in the median, and by about 0.3 e at most, in perchlorates, where our DFT code's match a calculation with all the electrons."}, "notes": ["Sites are numbered by element in the order of the structure's list, and are given only where an element's atoms differ by 0.05 e or more.", "A Bader charge is not an oxidation state: in a salt it's usually smaller, and in an alloy it also counts how the atoms share the space.", "Our own script averages the atoms' charges, and gives any maximum of the density on a bond between two like atoms of a non-metal or metalloid to those atoms.", "Electrons between the atoms, as in an electride, count as an atom's unless the density has a maximum there."], "values": {"mean_charges_e": {"Sr": 1.42, "Pd": -0.91, "Ga": 0.2}, "charges_of_unlike_sites_e": {"Pd1": -0.77, "Pd2": -1.05}, "mean_basin_volumes_Å3": {"Sr": 18.4, "Pd": 23.4, "Ga": 17.3}}, "structure": {"origin_choice": 2, "cell": {"a": 4.464, "c": 10.007}, "sites": [["Sr", "2c", 0.25, 0.25, 0.2458], ["Pd", "2a", 0.75, 0.25, 0], ["Pd", "2c", 0.25, 0.25, 0.6269], ["Ga", "2b", 0.75, 0.25, 0.5], ["Ga", "2c", 0.25, 0.25, 0.8804]], "relaxed_in": "r²SCAN", "starting_structure": "a calculated one from the Alexandria database"}, "ground_state": {"method": "r²SCAN", "program": "our DFT code", "energy_above_hull_meV_per_atom": 19, "magnetic_order": "none"}, "run_times": {"this_property": ["Our DFT code, r²SCAN single point with Bader charges (10 atoms, 432 k-points): 22 s on 4 vCPUs (AMD EPYC)."]}}